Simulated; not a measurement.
{"formula": "Ga2Te3", "space_group": "Imm2", "property": "lattice thermal conductivity", "of": {"temperature_K": 300}, "method": {"name": "the phonons' Boltzmann equation with three-phonon, four-phonon and isotope scattering, and wave-like tunnelling between branches, on forces from r²SCAN+rVV10", "program": "The DFT code, phono3py 4.13 and FourPhonon 1.3, with our own scripts for the force constants", "known_error": "In our test of r²SCAN near 300 K on 44 crystals that are bonded in three dimensions, it lay typically 13% above single crystals' measured values and 50% above polycrystals', and one in ten was off by a factor of 2."}, "notes": ["The conductivity is a mean over directions, for the perfect lattice as it is at 0 K, whether or not that survives to this temperature.", "The force constants were fitted to the forces in 218 randomly displaced supercells, with Born charges found by perturbation theory with r²SCAN.", "The strongest bonds set the cubic forces' share, which says little of a loosely held atom.", "The carriers' medians are weighted by the heat that each mode carries, and that of the free path needn't be the product of the other two. These medians follow whichever modes still carry the heat, so more scattering can raise them.", "The carriers' speed along a direction is only its part that way, and the figures that name no direction are of the mean.", "Branches are counted from the lowest at each wavevector.", "The phonons' mesh has 2,470 wavevectors, and a listed mode's share of the heat is that of all its equivalent wavevectors together. The modes nearest Γ also stand for the longer waves that the mesh misses, so their shares, and those of the lowest frequencies, depend on the mesh.", "Tunnelling between branches is in the conductivity, and is left out of the shares of the heat and of the medians.", "The grains' walls are taken to scatter every phonon. The values by axis within one grain include tunnelling.", "An element's sites are numbered in the order in which the structure lists them.", "Wavevectors q are in the reciprocal axes of the conventional cell.", "The values leave out spin–orbit coupling.", "The remaining notes are on the crystal's structure and ground state.", "Without spin–orbit coupling, a narrow gap in r²SCAN+rVV10 of a compound of Sb, Te, Hg or Tl can be too wide as well as too narrow."], "values": {"conductivity_W_per_m_K": 4.0, "conductivity_by_axis_W_per_m_K": {"a": 6.5, "b": 2.9, "c": 2.6}, "isotopically_pure_conductivity_W_per_m_K": 4.1, "conductivity_in_100_nm_grains_W_per_m_K": 2.8, "conductivity_by_axis_within_one_100_nm_grain_W_per_m_K": {"a": 4.8, "b": 1.9, "c": 1.7}, "frequency_below_which_heat_is_carried_in_100_nm_grains_cm-1": {"50%": 44, "90%": 78}, "percent_of_heat_by_the_lowest_three_branches_in_100_nm_grains": 62, "lattice_thermal_diffusivity_mm2_per_s": 3.1, "isochoric_heat_capacity_MJ_per_m3_K": 1.27, "heat_carriers": {"median_free_path_nm": 27, "median_speed_km_per_s": 1.5, "median_lifetime_ps": 18, "percent_of_heat_capacity_that_carries_half_the_heat": 3.9}, "heat_carriers_along_the_best_direction": {"median_speed_km_per_s": 1.4, "median_lifetime_ps": 14, "percent_of_heat_capacity_that_carries_half_the_heat": 3.5}, "heat_carriers_along_the_worst_direction": {"median_speed_km_per_s": 1.0, "median_lifetime_ps": 25, "percent_of_heat_capacity_that_carries_half_the_heat": 1.0}, "frequency_below_which_heat_is_carried_cm-1": {"50%": 39, "90%": 73}, "percent_of_heat_by_frequency_cm-1": {"0 to 20": 19, "20 to 30": 15, "30 to 40": 18, "40 to 50": 17, "50 to 60": 10, "60 to 70": 9, "70 to 80": 6, "80 to 90": 3, "over 90": 4}, "percent_of_heat_by_branch": {"1": 27, "2": 24, "3": 19, "4": 10, "5": 7, "6": 7, "7 to 15": 6}, "modes_that_carry_the_most_heat": [{"branch": 3, "at": "q = (1/19, 1/5, 0)", "equivalent_wavevectors": 4, "frequency_cm-1": 19, "speed_km_per_s": 2.8, "lifetime_ps": 71, "percent_of_heat": 1.1}, {"branch": 3, "at": "q = (0, 0, 1/13)", "equivalent_wavevectors": 2, "frequency_cm-1": 12, "speed_km_per_s": 2.7, "lifetime_ps": 150, "percent_of_heat": 1.0}, {"branch": 3, "at": "q = (1/19, 1/5, 1/13)", "equivalent_wavevectors": 8, "frequency_cm-1": 24, "speed_km_per_s": 2.8, "lifetime_ps": 38, "percent_of_heat": 1.0}, {"branch": 3, "at": "q = (1/19, 0, 0)", "equivalent_wavevectors": 2, "frequency_cm-1": 15, "speed_km_per_s": 3.5, "lifetime_ps": 82, "percent_of_heat": 0.9}, {"branch": 1, "at": "q = (1/19, 1/5, 1/13)", "equivalent_wavevectors": 8, "frequency_cm-1": 12, "speed_km_per_s": 1.7, "lifetime_ps": 96, "percent_of_heat": 0.9}, {"branch": 3, "at": "q = (1/19, 0, 1/13)", "equivalent_wavevectors": 4, "frequency_cm-1": 21, "speed_km_per_s": 3.3, "lifetime_ps": 46, "percent_of_heat": 0.8}, {"branch": 3, "at": "q = (0, 1/5, 0)", "equivalent_wavevectors": 2, "frequency_cm-1": 17, "speed_km_per_s": 3.2, "lifetime_ps": 64, "percent_of_heat": 0.8}, {"branch": 2, "at": "q = (1/19, 1/5, 1/13)", "equivalent_wavevectors": 8, "frequency_cm-1": 18, "speed_km_per_s": 2.3, "lifetime_ps": 46, "percent_of_heat": 0.8}], "heat_capacity_weighted_anharmonic_linewidth_percent_of_frequency": 1.2, "cubic_forces_at_classical_thermal_displacements_percent_of_harmonic": 19, "four_phonon_percent_of_heat_carrying_phonons_scattering": 14, "tunnelling_percent_of_conductivity": 1}, "measured": ["Measured on Ga2Te3 (α, F-43m): thermal conductivity 0.47 W/(m K) (300 K).", "Measured on Ga2Te3 (zinc-blende, F-43m): thermal conductivity 0.5 W/(m K) (polycrystal, approximate, nearly temperature independent, fully dense, with vacancy planes).", "Measured on Ga2Te3 (defect zinc blende, F-43m): thermal conductivity 0.469 W/(m K) (lattice part).", "Measured on Ga2Te3 (sphalerite, F-43m): thermal conductivity 1.4 W/(m K) (approximate).", "Measured on Ga2Te3 (F-43m): thermal conductivity 1.3 W/(m K).", "Measured on Ga2Te3 (sphalerite, F-43m): thermal conductivity 0.469 W/(m K) (300 K, lattice part)."], "structure": {"cell": {"a": 4.155, "b": 12.533, "c": 6.013}, "sites": [["Ga", "4d", 0, 0.1613, 0], ["Te", "2a", 0, 0, 0.2603], ["Te", "4d", 0, 0.3439, 0.2208]], "relaxed_in": "r²SCAN+rVV10", "starting_structure": "a calculated one from the Materials Project"}, "ground_state": {"method": "r²SCAN+rVV10", "program": "dft", "energy_above_hull_meV_per_atom": 11, "magnetic_order": "none"}, "notes_on_the_results": {"notes": ["The conductivity would be 21% higher without four-phonon scattering, and 5% lower in the relaxation-time approximation.", "Our own correction for the longest sound waves, which phono3py's mesh samples poorly, gives 6% of the conductivity.", "By the fitted force constants, the lowest optical mode at Γ is 33 cm⁻¹, moving the atoms mostly along a, with 92% of its kinetic energy on Te (76% on Te1 and 16% on Te2); and the lowest mode of the waves that double the cell, at q = (0, 1/2, 1/2), is 25 cm⁻¹, moving the atoms mostly along a, with 95% of its kinetic energy on Te (88% on Te1). Under 40 cm⁻¹ the fit can be off by tens of cm⁻¹, and can hide a weak instability. A mode can be low because its atoms are heavy, so these shares needn't show which atom is held most loosely.", "A separate calculation of its harmonic spectrum, by frozen waves, found no imaginary mode at its own wavevectors.", "The remaining notes are on the crystal's structure and ground state.", "The crystal lies 11 meV per atom above another structure of this formula, one from the Materials Project in space group Cc."]}, "run_times": {"this_property": ["Drawing of randomly displaced supercells: 1 s on 4 vCPUs (Intel Xeon).", "r²SCAN+rVV10 single point, 130 runs: from 8 s (30 atoms, 2×2×2 k-mesh) to 20 s (30 atoms, 18 k-points) on 16 vCPUs (AMD EPYC), summing to 28 min.", "r²SCAN+rVV10 single point, 92 runs: from 14 s (25 atoms, 2×2×2 k-mesh) to 30 s (25 atoms, 9 k-points) on 4 vCPUs (AMD EPYC), summing to 33 min.", "r²SCAN DFPT permittivity and Born charges with their ground state (5 atoms, 243 k-points, further k-points of its own for the field's response): 45 s on 16 vCPUs (AMD EPYC).", "phono3py and FourPhonon, phonon Boltzmann transport with three-phonon scattering and randomly sampled four-phonon processes, after a fit of force constants to given forces (5 atoms, 2,470 three-phonon q-points): 4.6 min on 16 vCPUs (AMD EPYC).", "Together these used 11 vCPU-hours."]}}